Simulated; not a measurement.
{"formula": "NiAu2Zn", "space_group": "P4mm", "property": "band gap", "method": {"name": "HSE06, without phonons or spin–orbit coupling", "program": "dft", "known_error": "In our tests HSE06 closed several narrow gaps, of up to 0.3 eV, and an optical one of 0.75 eV. A zero can also be false where the real crystal has a lower symmetry."}, "values": {"band_gap_eV": 0.0, "band_gap_with_spin_orbit_eV": null}, "structure": {"cell": {"a": 2.907, "c": 6.929}, "sites": [["Ni", "1a", 0, 0, 0], ["Au", "1a", 0, 0, 0.4504], ["Au", "1b", 0.5, 0.5, 0.7563], ["Zn", "1b", 0.5, 0.5, 0.194]], "relaxed_in": "r²SCAN", "starting_structure": "a calculated one from the Alexandria database"}, "ground_state": {"method": "r²SCAN", "program": "dft", "energy_above_hull_meV_per_atom": 50, "band_gap_eV": 0.0, "band_gap_with_spin_orbit_eV": 0.0, "magnetic_order": "none"}, "notes_on_the_results": {"notes": ["HSE06 with spin–orbit coupling wasn't run, since so plain a metal would have no gap with it either.", "The remaining notes are on the crystal's structure and ground state.", "Another structure of this formula, one built by analogy in space group P4/mmm, lies 29 meV per atom below the crystal."]}, "run_times": {"this_property": ["HSE06 single point with band energies (4 atoms, 324 k-points, bands at 11 k-points): 29 s on 16 vCPUs (Intel Xeon)."]}}